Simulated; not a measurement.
{"formula": "C10H21Br2N3", "space_group": "P2_1", "property": "Bader charges", "method": {"name": "r²SCAN+rVV10, with Bader's analysis of the density", "program": "our DFT code", "known_error": "In our tests on over 100 crystals, our DFT code's and VASP's mean charges of an element differed by 0.01 e in the median, and by about 0.3 e at most, in perchlorates, where our DFT code's match a calculation with all the electrons."}, "notes": ["Sites are numbered by element in the order of the structure's list, and are given only where an element's atoms differ by 0.05 e or more.", "A Bader charge is not an oxidation state: in a salt it's usually smaller, and in an alloy it also counts how the atoms share the space.", "Our own script averages the atoms' charges, and gives any maximum of the density on a bond between two like atoms of a non-metal or metalloid to those atoms.", "The remaining notes are on the crystal's structure and ground state.", "In a crystal of molecules, the gap in r²SCAN+rVV10 was typically 35 to 45% narrower than by G₀W₀ in our tests."], "structure": {"cell": {"a": 5.843, "b": 10.949, "c": 10.898, "beta": 93.66}, "sites": [["C", "2a", 0.0262, 0, 0.391], ["C", "2a", 0.0299, 0.4597, 0.1739], ["C", "2a", 0.1075, 0.794, 0.1081], ["C", "2a", 0.1124, 0.9391, 0.9277], ["C", "2a", 0.1648, 0.112, 0.3597], ["C", "2a", 0.1545, 0.917, 0.4841], ["C", "2a", 0.1714, 0.8839, 0.2096], ["C", "2a", 0.1881, 0.3181, 0.0633], ["C", "2a", 0.203, 0.5384, 0.5618], ["C", "2a", 0.4106, 0.3757, 0.2561], ["H", "2a", 0.0135, 0.5224, 0.249], ["H", "2a", 0.0173, 0.2275, 0.863], ["H", "2a", 0.0658, 0.1688, 0.2928], ["H", "2a", 0.0511, 0.8368, 0.5035], ["H", "2a", 0.1322, 0.3533, 0.7064], ["H", "2a", 0.1337, 0.4831, 0.7862], ["H", "2a", 0.1734, 0.5879, 0.4753], ["H", "2a", 0.1894, 0.969, 0.5686], ["H", "2a", 0.2033, 0.1639, 0.444], ["H", "2a", 0.2614, 0.7443, 0.0855], ["H", "2a", 0.2644, 0.9618, 0.1753], ["H", "2a", 0.2747, 0.9802, 0.9579], ["H", "2a", 0.2863, 0.8359, 0.2759], ["H", "2a", 0.2958, 0.5984, 0.6277], ["H", "2a", 0.31, 0.4589, 0.5458], ["H", "2a", 0.306, 0.2491, 0.0346], ["H", "2a", 0.3272, 0.0883, 0.3217], ["H", "2a", 0.3188, 0.8857, 0.4536], ["H", "2a", 0.3501, 0.3528, 0.3458], ["H", "2a", 0.4749, 0.8043, 0.773], ["H", "2a", 0.4973, 0.4641, 0.2613], ["N", "2a", 0.0097, 0.8508, 0.9953], ["N", "2a", 0.03, 0.4284, 0.7267], ["N", "2a", 0.2148, 0.383, 0.1668], ["Br", "2a", 0.3485, 0.19, 0.6907], ["Br", "2a", 0.3718, 0.5903, 0.9084]], "relaxed_in": "r²SCAN+rVV10", "starting_structure": "a measured one from the Crystallography Open Database"}, "values": {"mean_charges_e": {"C": 0.29, "H": 0.11, "N": -1.26, "Br": -0.76}, "charges_of_unlike_sites_e": {"C1": 0.32, "C2": 0.4, "C3": 0.32, "C4": 0.39, "C5": -0.05, "C6": -0.04, "C7": 0.27, "C8": 1.08, "C9": -0.03, "C10": 0.29, "H1": 0.15, "H2": 0.09, "H3": 0.01, "H4": 0.02, "H5": 0.46, "H6": 0.46, "H7": 0.03, "H8": 0.05, "H9": 0.06, "H10": 0.12, "H11": 0.09, "H12": 0.17, "H13": 0.1, "H14": 0.03, "H15": 0.01, "H16": 0.21, "H17": 0.03, "H18": 0.02, "H19": 0.05, "H20": 0.09, "H21": 0.11, "N1": -1.34, "N2": -1.11, "N3": -1.34}, "mean_basin_volumes_Å3": {"C": 9.5, "H": 6.1, "N": 11.0, "Br": 44.0}}, "ground_state": {"method": "r²SCAN+rVV10", "program": "our DFT code", "energy_above_hull_meV_per_atom": 123, "magnetic_order": "none"}, "run_times": {"this_property": ["Our DFT code, r²SCAN+rVV10 single point with Bader charges (72 atoms, 60 k-points): 42 s on 16 vCPUs (AMD EPYC)."]}}